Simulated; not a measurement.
{"formula": "FrMg4Sb3", "space_group": "P4/mmm", "property": "spin–orbit splittings at the band edges", "method": {"name": "r²SCAN with spin–orbit coupling", "program": "dft", "known_error": "In our tests on 11 semiconductors with no atom heavier than tellurium, r²SCAN's split-off energies were typically 5% under the measured ones (in Carrier and Wei, arXiv:cond-mat/0403409), while its gaps are usually too narrow, and its spin splittings have had only one test against measurement (Sakano et al., arXiv:1205.3005)."}, "notes": ["The bands, and so the gap, were made self-consistent with spin–orbit coupling, with no atom moved.", "The crystal has an inversion, which with time reversal keeps every level twofold, so no band's spins are split.", "The remaining notes are on the crystal's structure and ground state.", "Nearly all the compounds of Fr from which the hull is built are copies of like elements' compounds, so a missing competing phase is likelier than usual.", "The gap in r²SCAN+rVV10 is typically 20 to 30% too narrow, by our tests.", "With spin–orbit coupling a gap in r²SCAN+rVV10 is usually too narrow, so it needn't be nearer the real one than the gap without."], "values": {"r²SCAN_gap_without_the_coupling_eV": 1.25, "r²SCAN_gap_with_the_coupling_eV": 1.05, "valence_top_at": "Γ", "conduction_bottom_at": "M", "valence_split_off_energy_eV": 0.67, "valence_spin_splitting_meV": 0, "valence_spin_splitting_coefficient_α_eV_Å": 0, "conduction_spin_splitting_meV": 0, "conduction_spin_splitting_coefficient_α_eV_Å": 0}, "structure": {"cell": {"a": 4.725, "c": 11.499}, "sites": [["Fr", "1a", 0, 0, 0], ["Mg", "4i", 0, 0.5, 0.3421], ["Sb", "1b", 0, 0, 0.5], ["Sb", "2h", 0.5, 0.5, 0.2094]], "relaxed_in": "r²SCAN+rVV10", "starting_structure": "a guess, made by putting other elements into another crystal's structure, with its cell estimated from like compounds, by learned potentials and a fit to DFT's volumes"}, "ground_state": {"method": "r²SCAN+rVV10", "program": "dft", "energy_above_hull_meV_per_atom": 0, "magnetic_order": "none"}, "notes_on_the_results": {"notes": ["Without the coupling, the valence edge at Γ has three levels within 60 meV. With it, the second pair of levels there lies 48 meV lower than the first, and the third 695 meV lower. That fits one threefold level which the crystal field has split, with a split-off energy of 669 meV, though the levels' orbitals weren't examined.", "Without the coupling, the conduction edge isn't a threefold level that lies clear of the other bands, so it gets no split-off energy."]}, "run_times": {"this_property": ["r²SCAN single point, 2 runs (8 atoms): 6 s (144 k-points) and 9 s (32 k-points) on 4 vCPUs.", "r²SCAN single point with band energies, 2 runs (8 atoms, 32 k-points): 15 s (bands at 15 k-points) and 21 s (bands at 46 k-points) on 4 vCPUs (Intel Xeon).", "r²SCAN+SOC single point with band energies (8 atoms, 32 k-points, with a search for the band edges over many further k-points): 2.2 min on 16 vCPUs (Intel Xeon).", "Together these used 39 vCPU-minutes."]}}